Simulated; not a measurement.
{"formula": "CaHfN2", "space_group": "R-3m", "property": "elastic stiffness", "method": {"name": "r²SCAN, from the stresses under strains of about 1% with the atoms relaxed, at 0 K", "program": "dft", "known_error": "In our tests of r²SCAN on semiconductors and insulators without moments, the bulk modulus was typically 6% from the measured one (167 crystals), and the shear modulus 4%, mostly too high (57)."}, "notes": ["The constants are the independent ones, in Voigt's notation, with x along a and y in the plane of a and b.", "The first three moduli are a polycrystal's, as Hill's means of Reuss's and Voigt's bounds, and they give the sound speeds and the Debye temperature. The hydrostatic bulk modulus is a single crystal's, in the limit of zero pressure. The minimum conductivity is Cahill's estimate of what vibrations alone would carry in the same solid fully disordered, at high temperature, and isn't the crystal's.", "An elastically stable crystal can still have unstable vibrations.", "The values leave out spin–orbit coupling."], "structure": {"cell": {"a": 3.279, "c": 16.746}, "sites": [["Ca", "3a", 0, 0, 0], ["Hf", "3b", 0, 0, 0.5], ["N", "6c", 0, 0, 0.2376]], "relaxed_in": "r²SCAN", "starting_structure": "a calculated one from the Materials Project"}, "values": {"bulk_modulus_GPa": 181, "shear_modulus_GPa": 141, "young_modulus_GPa": 337, "poisson_ratio": 0.19, "elastically_stable": true, "elastic_constants_GPa": {"C11": 398, "C12": 87.6, "C13": 73.2, "C33": 370, "C44": 123, "C14": 3.8}, "density_g_per_cm3": 7.88, "hydrostatic_bulk_modulus_GPa": 181, "bulk_modulus_bounds_GPa": [181, 181], "shear_modulus_bounds_GPa": [140, 142], "universal_anisotropy_index": 0.07, "bulk_over_shear_modulus": 1.28, "young_moduli_along_x_y_z_GPa": [369, 369, 348], "linear_compressibilities_along_x_y_z_per_TPa": [1.76, 1.76, 2.01], "longitudinal_sound_speed_km_per_s": 6.85, "transverse_sound_speed_km_per_s": 4.24, "mean_sound_speed_km_per_s": 4.67, "debye_temperature_K": 592, "minimum_lattice_thermal_conductivity_W_per_m_K": 1.5}, "ground_state": {"method": "r²SCAN", "program": "dft", "energy_above_hull_meV_per_atom": 0, "magnetic_order": "none"}, "notes_on_the_results": {"notes": ["The remaining notes are on the crystal's structure and ground state.", "At its size, the gap in r²SCAN is typically 20 to 40% too narrow, by our tests, and can be under half the real one."]}, "run_times": {"this_property": ["r²SCAN relaxation in a fixed cell for the elastic constants, 3 runs (4 atoms, 1,323 k-points, 3 steps): 20 to 63 s each on 4 vCPUs, summing to 1.8 min.", "r²SCAN relaxation in a fixed cell for the elastic constants (4 atoms, 1,323 k-points, 3 steps): 9 s on 16 vCPUs (AMD EPYC).", "Together these used 9.5 vCPU-minutes."]}}